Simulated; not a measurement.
{"formula": "Hg2ZnS3", "space_group": "Cmc2_1", "property": "point defect", "of": {"defect": "N on S's site", "site": ["S", "4a", 0, 0.3579, 0.8524]}, "method": {"name": "HSE06 supercell at one k-point, with the atoms held where r²SCAN left them after a search in PBEsol, and corrected for its size", "program": "VASP 6.6.1, with our DFT code for the band gap and the permittivities, and pydefect 0.10.1 for the correction", "known_error": "Only two deep acceptors' levels were checked, which were 0.06 and 0.13 eV deeper than measured."}, "notes": ["Only the nearest neighbours are listed, so longer bonds may be left out."], "caution": "The crystal's structure or ground state is in some doubt; see the notes after the results.", "structure": {"cell": {"a": 12.163, "b": 7.035, "c": 6.626}, "sites": [["Hg", "8b", 0.1621, 0.1712, 0], ["Zn", "4a", 0, 0.3397, 0.4985], ["S", "4a", 0, 0.3579, 0.8524], ["S", "8b", 0.1558, 0.1774, 0.3876]], "relaxed_in": "r²SCAN", "starting_structure": "a calculated one from the Alexandria database"}, "values": {"host_band_gap_eV": 1.26, "stable_charges": [2, 1, -1], "transition_levels": [{"charges": "+2/+1", "above_valence_band_eV": 0.33, "below_conduction_band_eV": 0.93}, {"charges": "+1/-1", "above_valence_band_eV": 0.57, "below_conduction_band_eV": 0.69}]}, "ground_state": {"method": "r²SCAN", "program": "our DFT code", "energy_above_hull_meV_per_atom": 27, "magnetic_order": "none"}, "notes_on_the_results": {"notes": ["Charges from +3 to −1 were calculated, in a supercell of 48 atoms whose images lie 9.7 Å apart. There, at one mean-value k-point, away from Γ, VASP relaxed 17 defect structures with PBEsol, and then, with r²SCAN, the best at each charge that the defect held. A relaxation stops, often at its first step in the second functional, once it is predicted to gain under 4 meV more in the first or 8 meV in the second, and that gain is counted. One that runs out of steps may have up to 50 meV left. The size correction (after Kumagai and Oba) uses a static permittivity of 15.1 to 16.4 by axis. Of two sites it is on the one that is lowest at a charge of −1, by 0.14 eV in PBEsol. Its other charges were started only there, and on another site its levels may differ.", "VASP then ran HSE06 on four of the defect's structures and on the perfect cell, with the atoms held. Those are the states that were stable in r²SCAN or might become so, and the hybrid hasn't tested any other charge. The valence-band top is the perfect cell's highest level, moved by r²SCAN's step from its k-point to the true top, and the gap of 1.3 eV is HSE06's by our DFT code. These values leave out spin–orbit coupling, which narrows the ground state's gap by 0.02 eV.", "As the Fermi level rises through the gap, the defect's charge goes from +2 to +1, then −1. (+2/+1) lies 0.33 eV above the valence-band top and 0.93 eV below the conduction-band bottom. (+1/−1) lies 0.57 eV above the valence-band top and 0.69 eV below the conduction-band bottom. It takes more than one electron at once (negative U), and there the charge 0 lies 0.53 eV higher by a hydrogen-like estimate.", "Counting from the valence-band top, the study from r²SCAN's energies, in the same gap, has (+2/+1) at 0.29 eV; (+1/−1) at 0.45 eV.", "At a charge of −1, it has 2 Zn at 1.96 Å and 2 Hg at 2.21 Å, where S had 2 Zn at 2.34 Å and 2 Hg at 2.56 Å. At a charge of +1, it has 1 S at 1.79 Å, 2 Zn at 2.02 Å and 1 Hg at 2.25 Å, where S had 2 Zn at 2.34 Å and 2 Hg at 2.56 Å (of which 1 Hg is now 4.15 Å away), and lies 1.0 Å off the site, and one S atom has moved 1.1 Å towards the defect's site. At a charge of +2, with one unpaired electron and 83% of the atoms' spin on one N and one S, it has 1 S at 1.67 Å, 2 Zn at 2.06 to 2.20 Å and 1 Hg at 2.36 Å, where S had 2 Zn at 2.34 Å and 2 Hg at 2.56 Å (of which 1 Hg is now 4.24 Å away), and lies 1.1 Å off the site, and one S atom has moved 1.3 Å towards the defect's site.", "The remaining notes are on the crystal's structure and ground state.", "Without spin–orbit coupling, a narrow gap in r²SCAN of a compound of Sb, Te, Hg or Tl can be too wide as well as too narrow."]}, "run_times": {"this_property": ["Our DFT code, r²SCAN single point (12 atoms, 36 k-points): 11 s on 4 vCPUs (AMD EPYC).", "Our DFT code, HSE06 single point (12 atoms, 64 k-points): 1.7 min on 16 vCPUs (AMD EPYC).", "Our DFT code, r²SCAN single point with band energies (12 atoms, 64 k-points, bands at 4 k-points): 15 s on 4 vCPUs (AMD EPYC).", "Our DFT code, r²SCAN DFPT Γ-point phonons, permittivity and Born charges with their ground state (12 atoms, 126 k-points, further k-points of its own for the field's response): 1.8 min on 16 vCPUs (AMD EPYC).", "pydefect, finite-size charge corrections, 21 runs: 2 to 3 s each on 4 vCPUs, summing to 47 s.", "Its runs, timed or not, include those on the perfect crystal, and the semilocal search for the defect's structures."]}}